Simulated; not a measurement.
{"formula": "Tl4PbTe3", "space_group": "I4/mcm", "property": "relaxed structure and ground state", "method": {"name": "optB86b-vdW", "program": "VASP 6.6.1", "in_general": "The crystal is relaxed with density functional theory in VASP, a plane-wave PAW code, using optB86b-vdW, a nonlocal van der Waals functional, with spin. DFT starts from a learned potential's guess (PET-MAD or PET-OMat) where that lies near the starting structure, and from the starting structure too where the guess goes far. A few collinear magnetic orders are tried wherever a moment survives, and the relaxation keeps the starting symmetry unless such an order lowers it. All this is at 0 K, for perfectly ordered crystals, without zero-point energy, spin–orbit coupling or a Hubbard U. VASP gives the energies, forces and stresses, and our own optimiser moves the atoms and the cell, with the stress corrected for the finite cutoff.", "caveats": ["Spin–orbit coupling, which is left out, may narrow or close this gap. In our tests on 186 insulators with lead, pooled over methods from PBE and r²SCAN to hybrids and G₀W₀, it took 0.3 eV off the gap in the median, and up to 1.4."]}, "values": {"volume_Å3_per_atom": 32.48, "density_g_per_cm3": 9.0, "formation_energy_eV_per_atom": -0.323, "band_gap_eV": 0.1, "least_direct_gap_eV": 0.1, "magnetic_order": "none"}, "structure": {"cell": {"a": 8.876, "c": 13.191}, "sites": [["Tl", "16l", 0.1463, 0.6463, 0.1599], ["Pb", "4c", 0, 0, 0], ["Te", "4a", 0, 0, 0.25], ["Te", "8h", 0.3375, 0.8375, 0]], "relaxed_in": "optB86b-vdW", "starting_structure": "a measured one from the Crystallography Open Database", "before_relaxation": {"space_group": "I4/mcm", "cell": {"a": 8.849, "c": 13.059}, "sites": [["Tl", "16l", 0.1476, 0.6476, 0.162], ["Pb", "4c", 0, 0, 0], ["Te", "4a", 0, 0, 0.25], ["Te", "8h", 0.336, 0.836, 0]]}}, "measured": ["Measured at an unlisted temperature: a = 8.849 Å and c = 13.059 Å (Inorganic Materials (USSR) 24, 1265, 1988; COD 1539243). The relaxed volume is 1.6% larger. In the measured cell, the relaxed fractional coordinates put every atom within 0.04 Å of its measured place."], "notes_on_the_results": {"notes": ["Relaxed Tl₄PbTe₃: space group I4/mcm, 16 atoms in the primitive cell, 32.48 Å³ per atom, 9.00 g/cm³", "Neighbours: Tl has 5 Te (1 at 3.19, 2 at 3.46 and 2 at 3.60 Å) and 4 Tl (3 at 3.52 and 1 at 3.67 Å). Pb has 6 Te (2 at 3.30 and 4 at 3.32 Å) [PbTe₆ octahedron]. Te1 has 2 Pb at 3.30 Å and 8 Tl at 3.60 Å. Te2 has 6 Tl (2 at 3.19 and 4 at 3.46 Å) and 2 Pb at 3.32 Å. The shortest Tl–Pb distance is 4.00 Å.", "Formation energy: −0.323 eV per atom, from hcp Tl (space group P6_3/mmc), fcc Pb (space group Fm-3m) and trigonal Te (space group P3_121).", "Magnetism: no moments survive from a start with parallel spins.", "Band gap (optB86b-vdW): 0.10 eV, direct, at Γ. Spin–orbit coupling, which is left out, may narrow or close this gap. In our tests on 186 insulators with lead, pooled over methods from PBE and r²SCAN to hybrids and G₀W₀, it took 0.3 eV off the gap in the median, and up to 1.4."]}, "run_times": {"this_calculation": ["VASP, optB86b-vdW single point (16 atoms, 2×2×2 k-mesh, spin-polarised, light settings): 69 s on 32 vCPUs (AMD EPYC).", "The learned potential PET-OMat, finite-difference Hessian to precondition DFT's relaxation, 3 runs (16 atoms): 9 to 11 s each on 4 vCPUs (Intel Xeon), summing to 30 s.", "VASP, optB86b-vdW relaxation, 3 runs (16 atoms): from 5.2 min (16 k-points, 4 steps) to 8.8 min (75 k-points, 4 steps) on 32 vCPUs (AMD EPYC), summing to 23 min.", "VASP, optB86b-vdW single point with band energies (16 atoms, 5×5×5 k-mesh, bands at 48 k-points): 5.5 min on 32 vCPUs (Intel Xeon).", "Together these used 16 vCPU-hours."]}}